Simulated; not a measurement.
{"title": "A matched pair for the selective deposition of TaN: Ta(NtBu)(NMe₂)₃, with BuSH as the inhibitor, on W(110) and on Si₃N₄", "precursor": "Ta(NtBu)(NMe₂)₃ [(tert-butylimido)tris(dimethylamido)tantalum]", "inhibitor": "BuSH [butanethiol]", "co-reactant": "NH₃ [ammonia]", "series": ["Selective deposition: each precursor, after BuSH [butanethiol], on two surfaces. The first is bare W(110), and the second is amorphous Si₃N₄ with 4.3 NH₂ and 4.3 NH per nm²"], "method": "Plane-wave PAW DFT, on periodic slabs. Learned potentials quenched any glass and proposed the poses and paths, and r²SCAN+rVV10 refined the lowest, so it gives the structures, bond lengths and charges. The other functionals' energies are single points on those structures, with hybrids only where the slab has a gap. A lower pose or path may exist, and only a few sorts of first reaction were searched. On a layer those were up to three sorts at what is left of the surface, and one attack on the inhibitor.", "known_errors": "Such calculations failed our test of whether they predict a measured selectivity. A kinetic rule, which we fixed beforehand, turned their energies into a call of growth on one surface, on the other, or with no selectivity. It was right for 22 of 50 published cases (44%), where always saying “no selectivity” is right for 25. Of the 25 selective cases it got 6 and had 3 backwards, and it called 9 of the other 25 selective. Where all the functionals agreed it was right for 19 of 38. On 24 further cases it got 11, as does that same guess. This tests the slabs, the energies and that rule together, and says nothing of any one energy's accuracy. The simpler comparisons of rates that are given here weren't tested themselves, and neither they nor the methods' agreement should be read as a forecast of whether or where a film grows. Each surface is one small, ideal patch, which is taken to stay as it is. A rate is that of the most reactive site that was found, however scarce, so a face with few such sites can seem as reactive as one with many. Steps, grain boundaries, dirt, later reactions, the precursor's decomposition in the gas and the growth of nuclei are left out, so a ratio of first steps' rates isn't a film's selectivity. This method's transition states missed our check against measurements: r²SCAN+rVV10 put 18 of 19, mostly of small molecules on silicon and metals, lower against the gas than experiments do, and was off by 0.38 eV on average (76% of their mean size, or 3.7 decades in a rate at 250 °C), and rev-vdW-DF2 by 0.30 eV (59%). A second check judged r²SCAN+rVV10's mean errors by pass marks that we fixed beforehand. Its measurements are mostly of small molecules, and its desorptions mostly of weakly bound ones, near 200 K. The 55 free-energy barriers to desorption from metals were 22% off, mostly too high, which passes, but is no better than guessing one value for all (rev-vdW-DF2 was 30% off, mostly too low, and misses). Without Au and Ag r²SCAN+rVV10's error is 32%, which would miss. The 31 on bare oxides and graphite were 18% off, which passes (rev-vdW-DF2 was 29% off, and misses). The 20 prefactors of desorption were 1.5 decades off, mostly too high, which only just passes, but is no better than guessing one value for all. The 16 free-energy barriers to a first reaction on metals were 26% off, mostly too low, which misses (rev-vdW-DF2 was 26% off, mostly too low, and misses). The 14 free-energy barriers to a layer's decomposition on metals were 51% off, mostly too high, which misses, and is no better than guessing one value for all (rev-vdW-DF2 was 50% off, and misses). The worst was four times too high, in a perfect layer that left its fragments no free site, and 3 more layers gave no value. The 10 chances that a precursor reacts at a collision were 4.2 decades off, too high in 8, which misses, and is no better than guessing one value for all (rev-vdW-DF2 was 4.0 decades off, too high in 8, and misses). About half of those references are our estimates from the dose that saturates a face, whereas the calculation is for its best site. The 12 chances that H₂ or CH₄ reacts at a collision with a metal were 1.6 decades off, too high in 12, which passes (rev-vdW-DF2 was 1.0 decades off, too high in 10, and passes). The 43 full layers' densities were 27% off, which misses. On metals the outcome was right for 42 of 43 molecules that react on heating, and 18 of 27 that leave whole, which misses. Another 5 of its slowest cases hadn't ended. No rate was checked for a precursor of Mo, Ru or Hf, on a native oxide, or for any precursor on a layer. The Si₃N₄ slab isn't in its lowest form. The values here count from the slab as it was prepared, unless they say otherwise.", "definitions": "Energies are electronic ones, in eV, with no zero-point term. A binding energy, a top and a reaction energy count from the surface and the molecule apart, and are negative where they lie lower. A reaction's top is its highest saddle, or what stands in for one, and its products may lie higher still. Its barrier is that top above the whole molecule's bound state, as it's given. No barrier was searched between that state and the gas or a path's start, so the desorption barrier is taken as the binding's size. A reaction's values are those of the site where its path was followed, and its product may lie lower at another. A table of the fastest reaction's rates takes each method's own fastest at each temperature. But on a layer each reaction's way in from the gas was followed too, and gives the top where it's the harder step. A layer's loss counts from the intact layer, with any co-reactant apart. It's that of one of the better-held molecules, so a weaker one may go sooner, and the last ones later. A method that has no value for it is given r²SCAN+rVV10's in the fates. Those and the uptakes are a freshly dosed layer's, before any co-reactant. A star marks what is bound to the surface, and ·H a molecule or ligand that has taken up a hydrogen.", "rates": {"about": "Rates are by transition-state theory, from each named method's energies on r²SCAN+rVV10's structures, with a value for each temperature. The spread is the range of the methods' logarithms. rev-vdW-DF2 and optB88-vdW are close kin, so their agreement shows little. Gases are ideal, with their translation, rigid rotation, symmetry number and spin. Calculated vibrations are r²SCAN+rVV10's harmonic ones, of the whole molecule and of the surface's light atoms that it engages. A small imaginary one counts as real, and any under 50 cm⁻¹ is raised to that. Estimated vibrations come from a rule of ours, which turns a gas's rigid motions into soft vibrations and is fitted to calculated ones, so their prefactors are only typical ones. On 919 calculated states, most of them outside that fit, it misses the free energy's thermal part by 12% on average (about 13-fold in a rate at 280 °C), and by far more with bulky ligands, so it's shifted to match a like calculated state where there is one. For a bulky precursor that is bonded or reacting on an insulator's layer, that shift instead comes from fits of ours to how tightly its structure is held, made on about 4,000 calculated states. With each face left out in turn, they miss those states' thermal part by 5% on average (about threefold in a rate at 250 °C). They're less sure in the most crowded states, and at a top that is no saddle. On a conductor's layer the same fits are used, and are less sure, since they were made on insulators. They're corrected there by half of their mean miss on the clean face, for that precursor or else for others. Every site is taken to cover 0.2 nm², to match the calculated one, to ignore its neighbours and to trap each molecule that strikes it while it's empty. Desorption follows from that by detailed balance. “At once” marks a constant over kT/h, about 10¹³ s⁻¹, where this theory fails and no spread is given. A reaction's rate is how fast an unreacted site is converted for good, if that were its only reaction. A product can fall back until its by-product leaves, or until a further step uses it up, which is assumed to take a second. Only the time that a site spends unreacted is counted, so a rate can exceed that step's. A reaction with no barrier, whose product lies below the bound molecule, is taken straight from the gas, with no wait as that molecule, so its rate is an upper limit. A layer's group that leaves as a molecule counts as lost only once it's in the gas. An H atom that splits off an arriving molecule on a metal is assumed not to return. The rate includes the wait for a molecule, so it can't exceed the collisions, and methods that all reach that limit may still differ on the barrier. Tunnelling, other conformers and a weakly bound molecule's free gliding are left out, so the spread isn't the whole error. These are single steps on an ideal face, and not rates of growth.", "celsius": [150, 250, 350], "pressures_Pa": {"precursor": 10, "inhibitor": 100, "co-reactant": 100}}, "surfaces": {"W(110)": {"is": "bare W(110)", "work_function_eV": {"r²SCAN+rVV10": 4.99}}, "Si₃N₄": {"is": "amorphous Si₃N₄ with 4.3 NH₂ and 4.3 NH per nm²", "note": "This is one patch of 1.2 nm² of one glass, whose sites differ from each other and from other patches'. Its top has tetrahedra that share an edge, which may be unusually reactive.", "slab's_band_edges_from_the_vacuum_eV": {"r²SCAN+rVV10": {"highest_filled": -4.53, "lowest_empty": -0.76}, "HSE06-D3(BJ)": {"highest_filled": -5.15, "lowest_empty": -0.75}}}}, "precursor_on_the_clean_surfaces": {"W(110)": {"cell": "1.13 nm², 64 atoms before the gas, 3×3 k-points and 510 eV", "whole_molecule": {"held_by": "4 bonds between its Ta and the face's W and 3 bonds between its N and the face's W", "shortest_distances_Å": {"its Ta to the face's W": 2.68, "its N to the face's W": 2.01}, "its_most_stretched_bond": "Ta–N, by 15%", "bader_charge_of_the_bound_molecule_e": -0.94, "binding_energy_eV": {"r²SCAN+rVV10": -4.6, "rev-vdW-DF2": -3.99, "optB88-vdW": -4.01, "spread": "0.61 eV (13%)"}, "vibrations": "calculated", "desorption": {"log10_prefactor_per_second_at_250_C": 24.0, "log10_rate_constant_per_second": {"r²SCAN+rVV10": [-30.7, -20.2, -13.1], "rev-vdW-DF2": [-23.5, -14.4, -8.2], "optB88-vdW": [-23.6, -14.5, -8.3], "spread": [7.2, 5.8, 4.9]}}}, "fastest_reaction_by_r²SCAN+rVV10_at_250_C": {"equation": "Ta(NtBu)(NMe₂)₃ → C₁₀H₂₆N₄Ta* + H*, by C–H scission", "doubts": ["Some of these results are doubtful; see the notes after them."], "sort": "scission of one of its C–H bonds", "lengths_at_its_top_Å": {"C–H, parting": 1.29}, "bader_charge_of_the_gas's_atoms_at_its_end_e": -1.84, "reaction_energy_eV": {"r²SCAN+rVV10": -5.89, "rev-vdW-DF2": -5.08, "optB88-vdW": -4.92, "spread": "0.97 eV (16%)"}, "vibrations": "calculated and estimated", "log10_prefactor_per_second_at_250_C": 13.4, "notes_on_the_results": {"doubts": ["Its reaction energy is that of a lower form of the product, to which no way was calculated."]}}, "other_reactions": [{"equation": "Ta(NtBu)(NMe₂)₃ → Ta(NtBu)(NMe₂)₂* + NMe₂*", "r²SCAN+rVV10": {"reaction_energy_eV": -4.91}}, {"equation": "Ta(NtBu)(NMe₂)₃ → Ta(NMe₂)₃* + NtBu*", "doubts": ["Some of these results are doubtful; see the notes after them."], "r²SCAN+rVV10": {"reaction_energy_eV": -5.51}, "notes_on_the_results": {"doubts": ["On its path the molecule comes near its periodic image, so the values include that contact.", "Its reaction energy is that of a lower form of the product, to which no way was calculated."]}}]}, "Si₃N₄": {"cell": "1.16 nm², 105 atoms before the gas, 1×1 k-points and 510 eV", "doubts": ["Some of these results are doubtful; see the notes after them."], "whole_molecule": {"held_by": "no bond or hydrogen bond, going by distances", "shortest_distances_Å": {"its Ta to the face's H": 3.11}, "bader_charge_of_the_bound_molecule_e": -0.01, "binding_energy_eV": {"r²SCAN+rVV10": -1.15, "rev-vdW-DF2": -0.98, "optB88-vdW": -1.35, "HSE06-D3(BJ)": -1.29, "ωB97M-V": -1.27, "spread": "0.37 eV (32%)"}, "vibrations": "calculated", "desorption": {"log10_prefactor_per_second_at_250_C": 19.3, "log10_rate_constant_per_second": {"r²SCAN+rVV10": [6.8, 9.2, 10.8], "rev-vdW-DF2": [8.9, 10.9, 12.2], "optB88-vdW": [4.4, 7.3, 9.2], "HSE06-D3(BJ)": [5.1, 7.9, 9.7], "ωB97M-V": [5.3, 8.0, 9.8], "spread": [4.5, 3.6, 3.0]}}}, "fastest_reaction_by_r²SCAN+rVV10_at_250_C": {"equation": "N–H* + Ta(NtBu)(NMe₂)₃ → N–Ta(NtBu)(NMe₂)₂* + HNMe₂", "doubts": ["Some of these results are doubtful; see the notes after them."], "sort": "exchange of its NMe₂ with the face's N–H", "lengths_at_its_top_Å": {"N–H, parting": 1.25, "H–N, forming": 1.37, "Ta–N, forming": 2.34}, "reaction_energy_with_the_by_product_in_the_gas_eV": {"r²SCAN+rVV10": -0.79, "rev-vdW-DF2": -0.69, "optB88-vdW": -0.96, "HSE06-D3(BJ)": -1.06, "ωB97M-V": -0.95, "spread": "0.37 eV (47%)"}, "desorption_barrier_of_the_by_product_eV": {"r²SCAN+rVV10": 0.61, "rev-vdW-DF2": 0.48, "optB88-vdW": 0.63, "HSE06-D3(BJ)": 0.52, "ωB97M-V": 0.66, "spread": "0.18 eV (30%)"}, "vibrations": "calculated", "log10_prefactor_per_second_at_250_C": 11.1, "notes_on_the_results": {"doubts": ["On its path the molecule comes near its periodic image, so the values include that contact."]}}, "other_reactions": [{"equation": "N–H* + Ta(NtBu)(NMe₂)₃ → N–Ta(NHtBu)(NMe₂)₃*", "r²SCAN+rVV10": {"reaction_energy_eV": -1.4}, "notes_on_the_results": {"doubts": ["At 250 °C its product mostly falls back."]}}, {"equation": "Ta(NtBu)(NMe₂)₃ → TaC₁₀H₂₇N₄*, with new covalent bonds, with further changes of bonds", "r²SCAN+rVV10": {"reaction_energy_eV": -1.62}, "notes_on_the_results": {"doubts": ["Bonds other than its own changed too, and the energies include that."]}}], "notes_on_the_results": {"doubts": ["The bound molecule comes within 2.7 Å of its periodic image, so its energy includes that contact."]}}}, "inhibitor_on_the_clean_surfaces": {"W(110)": {"cell": "1.13 nm², 64 atoms before the gas, 3×3 k-points and 510 eV", "whole_molecule": {"held_by": "2 bonds between its S and the face's W", "shortest_distances_Å": {"its S to the face's W": 2.42}, "bader_charge_of_the_bound_molecule_e": -0.22, "binding_energy_eV": {"r²SCAN+rVV10": -2.16, "rev-vdW-DF2": -1.87, "optB88-vdW": -1.83, "spread": "0.33 eV (15%)"}, "vibrations": "calculated", "desorption": {"log10_prefactor_per_second_at_250_C": 18.3, "log10_rate_constant_per_second": {"r²SCAN+rVV10": [-6.5, -1.8, 1.4], "rev-vdW-DF2": [-3.0, 1.1, 3.8], "optB88-vdW": [-2.5, 1.5, 4.2], "spread": [4.0, 3.3, 2.8]}}}, "fastest_reaction_by_r²SCAN+rVV10_at_250_C": {"equation": "BuSH → SBu* + H*, by S–H scission", "doubts": ["Some of these results are doubtful; see the notes after them."], "sort": "scission of its S–H bond", "bader_charge_of_the_gas's_atoms_at_its_end_e": -1.09, "vibrations": "calculated", "notes_on_the_results": {"doubts": ["No barrier was found on the path to its product, so its rate is an upper limit."]}}, "other_reactions": [{"equation": "BuSH → C₄H₉* + S* + H*, in which further bonds part too", "doubts": ["Some of these results are doubtful; see the notes after them."], "notes_on_the_results": {"doubts": ["Bonds other than its own changed too, and the energies include that.", "A path with a saddle 0.62 eV lower was passed over, for its poorer product or its other stages.", "Its reaction energy is that of a lower form of the product, to which no way was calculated."]}}]}, "Si₃N₄": {"cell": "1.16 nm², 105 atoms before the gas, 1×1 k-points and 510 eV", "whole_molecule": {"held_by": "1 hydrogen bond between its H and the face's N and 1 hydrogen bond between its S and the face's H", "shortest_distances_Å": {"its H to the face's N": 2.03, "its S to the face's H": 2.5}, "bader_charge_of_the_bound_molecule_e": -0.04, "binding_energy_eV": {"r²SCAN+rVV10": -0.77, "rev-vdW-DF2": -0.71, "optB88-vdW": -0.87, "HSE06-D3(BJ)": -0.88, "ωB97M-V": -0.77, "spread": "0.17 eV (22%)"}, "vibrations": "calculated", "desorption": {"log10_prefactor_per_second_at_250_C": 17.4, "log10_rate_constant_per_second": {"r²SCAN+rVV10": [9.4, 10.9, 11.9], "rev-vdW-DF2": [10.1, 11.5, 12.4], "optB88-vdW": [8.2, 9.9, 11.1], "HSE06-D3(BJ)": [8.0, 9.8, 11.0], "ωB97M-V": [9.4, 10.9, 11.9], "spread": [2.1, 1.7, 1.4]}}}, "fastest_reaction_by_r²SCAN+rVV10_at_250_C": {"equation": "NH₂* + BuSH → SBu* + NH₃", "sort": "condensation of its S–H with the face's N–H group", "lengths_at_its_top_Å": {"S–H, parting": 2.42, "H–N, forming": 1.02, "Si–S, forming": 2.84}, "reaction_energy_with_the_by_product_in_the_gas_eV": {"r²SCAN+rVV10": -0.19, "rev-vdW-DF2": -0.22, "optB88-vdW": -0.29, "HSE06-D3(BJ)": -0.34, "ωB97M-V": -0.2, "spread": "0.15 eV (79%)"}, "the_same_with_the_product_settled_to_a_lower_form_which_the_rates_do_not_use_eV": {"r²SCAN+rVV10": -0.32, "rev-vdW-DF2": -0.33, "optB88-vdW": -0.42, "HSE06-D3(BJ)": -0.46, "ωB97M-V": -0.36, "spread": "0.14 eV (44%)"}, "desorption_barrier_of_the_by_product_eV": {"r²SCAN+rVV10": 0.54, "rev-vdW-DF2": 0.51, "optB88-vdW": 0.57, "HSE06-D3(BJ)": 0.56, "ωB97M-V": 0.55, "spread": "0.06 eV (11%)"}, "vibrations": "calculated", "log10_prefactor_per_second_at_250_C": 11.6}, "other_reactions": [{"equation": "BuSH → SBu* + H*, by S–H scission, opening one of the face's Si–N bonds", "notes_on_the_results": {"doubts": ["At 250 °C its product mostly falls back."]}}]}}, "inhibitor_layers": {"W(110)": {"form": "a layer of C₄H₉S from BuSH, held by S–W bonds (BuSH → C₄H₉S* + ½ H₂)", "molecules_in_the_cell": 9, "molecules_per_nm2": 6.1, "height_Å": 8.1, "bonds_to_the_face": {"S–W": {"for_each_molecule": 2.9, "mean_Å": 2.48}}, "share_of_the_face_hidden_from_above": 0.99, "widest_opening_from_above_Å": 0.4, "widest_opening_with_one_missing_Å": 3.0, "energy_of_adding_the_first_eV": {"r²SCAN+rVV10": -2.84, "rev-vdW-DF2": -2.58, "optB88-vdW": -2.56, "spread": "0.28 eV (10%)"}, "loss_by_heat": {"equation": "C₄H₉S* → C₄H₉* + S*", "doubts": ["Some of these results are doubtful; see the notes after them."], "vibrations": "calculated and estimated", "notes_on_the_results": {"doubts": ["By r²SCAN+rVV10 at 250 °C its product mostly falls back, so its rate of crossing is an upper limit on its decomposing by this path.", "In C₄H₉S* → C₄H₉* + S* nothing was followed to the gas. Its products were reached by no joined path, and may still lie far above their lowest places. So the molecule may decompose nearly as fast as it crosses that top.", "Its reaction energy is that of a lower form of the product, to which no way was calculated.", "The layer is crowded, in that its weakest molecule gains 0.6 eV less than a lone one in r²SCAN+rVV10. Any one molecule's loss can relieve that, so a fast loss may only thin the layer."]}}, "loss_by_NH₃": {"equation": "C₄H₉S* + NH₃ → BuSH + NH₂*", "doubts": ["Some of these results are doubtful; see the notes after them."], "vibrations": "calculated", "notes_on_the_results": {"doubts": ["This is of NH₃'s binding. The face has rearranged under the bound molecule, in that 1 of its W–S bonds parted. The binding includes that, and no barrier to it was searched for.", "The layer is crowded, in that its weakest molecule gains 0.6 eV less than a lone one in r²SCAN+rVV10. Any one molecule's loss can relieve that, so a fast loss may only thin the layer."]}}}, "Si₃N₄": {"height_Å": 4.0, "bonds_to_the_face": {"S–Si": {"for_each_molecule": 1.0, "mean_Å": 2.16}}, "share_of_the_face_hidden_from_above": 0.75, "widest_opening_with_one_missing_Å": 5.9, "face's_protons_left_in_the_cell": {"N–H": 9}, "energy_of_adding_the_first_eV": {"r²SCAN+rVV10": -0.42, "rev-vdW-DF2": -0.42, "optB88-vdW": -0.54, "HSE06-D3(BJ)": -0.61, "ωB97M-V": -0.45, "spread": "0.19 eV (45%)"}, "notes_on_the_results": {"doubts": ["By r²SCAN+rVV10 this form wouldn't be taken up in 100 s at 100 Pa and then stay for a second, between 100 and 300 °C, so the layer may not form."]}}}, "precursor_on_a_full_layer": {"W(110)": {"note": "These take the layer as given, though r²SCAN+rVV10 doesn't show it to stay at 150 or 250 or 350 °C.", "cell": "1.48 nm², with 210 atoms in the slab and its layer, 2×2 k-points and a cutoff of 510 eV", "not_searched": ["The clean face's reaction Ta(NtBu)(NMe₂)₃ → Ta(NMe₂)₃* + NtBu* wasn't searched here."], "whole_molecule": {"held_by": "no bond or hydrogen bond, going by distances", "shortest_distances_Å": {"its Ta to an inhibitor's H": 3.37}, "height_of_its_Ta_above_the_undisturbed_layer's_highest_heavy_atom_Å": 4.3, "bader_charge_of_the_bound_molecule_e": 0.01, "binding_energy_eV": {"r²SCAN+rVV10": -0.59, "rev-vdW-DF2": -0.52, "optB88-vdW": -0.8, "spread": "0.28 eV (47%)"}, "vibrations": "estimated", "desorption": {"log10_rate_constant_per_second": {"r²SCAN+rVV10": ["at once", "at once", "at once"], "rev-vdW-DF2": ["at once", "at once", "at once"], "optB88-vdW": [11.5, "at once", "at once"]}}}}, "Si₃N₄": "It wasn't calculated, since this layer isn't shown to stay at any of these temperatures, by any of the methods."}, "precursor_on_a_layer_with_one_molecule_missing": {"W(110)": {"note": "These take the layer as given, though r²SCAN+rVV10 doesn't show it to stay at 150 or 250 or 350 °C.", "cell": "1.48 nm², with 196 atoms in the slab and its layer, 2×2 k-points and a cutoff of 510 eV", "not_searched": ["The clean face's reaction Ta(NtBu)(NMe₂)₃ → Ta(NMe₂)₃* + NtBu* wasn't searched here."], "whole_molecule": {"held_by": "no bond or hydrogen bond, going by distances", "shortest_distances_Å": {"its H to an inhibitor's H": 2.15}, "height_of_its_Ta_above_the_undisturbed_layer's_highest_heavy_atom_Å": 3.0, "bader_charge_of_the_bound_molecule_e": 0.01, "binding_energy_eV": {"r²SCAN+rVV10": -0.74, "rev-vdW-DF2": -0.63, "optB88-vdW": -0.97, "spread": "0.34 eV (46%)"}, "vibrations": "estimated", "desorption": {"log10_rate_constant_per_second": {"r²SCAN+rVV10": [12.3, "at once", "at once"], "rev-vdW-DF2": ["at once", "at once", "at once"], "optB88-vdW": [9.5, 11.5, 12.8]}}}, "notes_on_the_results": {"doubts": ["The search met a form of the layer that lies 0.20 eV below the one that it was given, and its energies count from that."]}}, "Si₃N₄": "It wasn't calculated, since this layer isn't shown to stay at any of these temperatures, by any of the methods."}, "comparison": {"about": "These are calculated steps on ideal slabs, and no forecast of whether or where a film grows, even where the methods agree. A rule that we built on such steps called 22 of 50 published cases of selective deposition rightly (44%), where always saying “no selectivity” gets 25. What follows comes from the same states as the rates above. The precursor's uptake is how often an empty site gains it for at least a second. Where the bound molecule stays that long, every collision is assumed to count, less any that a calculated saddle before that state turns back. Otherwise it's the collisions times the chance of its likeliest reaction that leaves its central atom there. It has a range where a product can fall back or carry that atom off, or where the whole molecule, if it ignored its neighbours, would fill most sites but leaves within a second, as the further step that uses that state up takes a second or no time. Where r²SCAN+rVV10 has a by-product leave within that second, its calculated exit is the further step, and gives no range. By our own criterion the inhibitor stays where a lone molecule takes the layer's form within 100 s at 100 Pa, and then can't return to the gas within a second. A form that loses an H to a metal, or an acidic one to a bare metallic nitride's N or a metal's adsorbed O (whose hop to the metal is assumed), stays instead unless it's over 0.2 eV uphill in free energy, with that H adsorbed or gone as H₂ at 0.1 Pa, and always where we lack the H's energy. The layer is then taken to be complete, unless heat removes one of its molecules, or takes one over the top of a scission on a metal (other than a β hydrogen's), within a second, which may only thin it, and the precursor then has no rate. Nor has it where a form that wouldn't last crosses such a top, or loses one of two fragments other than H, sooner than it returns to the gas. Otherwise, where no form stays the surface is taken to be clean, though a few molecules may still break there, and where only another form does, whose layer wasn't calculated, the precursor has no rate. A layer is full by our own cut-off on what a further molecule gains, and a missing molecule's site is as it was before the inhibitor came. Further bonds, cross-links and reactions of a molecule's leftover ligands are left out, and only a few sorts of loss were searched. A form that has given off a by-product is assumed not to return, though on a hydroxylated oxide it might, by taking a neighbouring OH's proton.", "the_inhibitor's_fate": {"W(110)": {"r²SCAN+rVV10": ["thins or decomposes", "thins or decomposes", "thins or decomposes"], "rev-vdW-DF2": ["thins or decomposes", "thins or decomposes", "thins or decomposes"], "optB88-vdW": ["thins or decomposes", "thins or decomposes", "thins or decomposes"]}, "Si₃N₄": {"r²SCAN+rVV10": ["reacts too slowly to stay", "reacts too slowly to stay", "reacts too slowly to stay"], "rev-vdW-DF2": ["reacts too slowly to stay", "reacts too slowly to stay", "reacts too slowly to stay"], "optB88-vdW": ["reacts too slowly to stay", "reacts too slowly to stay", "reacts too slowly to stay"], "HSE06-D3(BJ)": ["reacts too slowly to stay", "reacts too slowly to stay", "reacts too slowly to stay"], "ωB97M-V": ["reacts too slowly to stay", "reacts too slowly to stay", "reacts too slowly to stay"]}}, "log10_of_the_precursor's_uptake_on_W(110)_over_that_on_Si₃N₄": {"without the inhibitor": {"r²SCAN+rVV10": [1.1, 2.5, 3.4], "rev-vdW-DF2": [3.4, 4.3, 4.9], "optB88-vdW": [0.0, 0.8, 1.9], "spread": [3.4, 3.5, 3.0]}}, "at_250_C": {"without the inhibitor": "By r²SCAN+rVV10, on W(110) the precursor binds by 4.6 eV and stays, and is assumed to be taken up at every collision, which is an upper limit, as any barrier on its way in is left out. On Si₃N₄ the precursor is taken up by reacting (N–H* + Ta(NtBu)(NMe₂)₃ → N–Ta(NtBu)(NMe₂)₂* + HNMe₂), at about 10^2 s⁻¹. Its calculated uptake is at least tenfold faster on W(110) by r²SCAN+rVV10 and rev-vdW-DF2, but within tenfold on the two by optB88-vdW. It's over 1 s⁻¹ on both by r²SCAN+rVV10 and optB88-vdW."}}, "run_times": {"about": "Measured hours of all the calculations that this pair draws on, most of which other records share. A card is a GPU.", "programs": ["dft", "dft", "PET-MAD-S 1.6.0", "simple-dftd3 1.7"], "r²SCAN+rVV10": {"core_hours": 1961.49}, "rev-vdW-DF2": {"core_hours": 219.88}, "optB88-vdW": {"core_hours": 250.81}, "HSE06-D3(BJ)": {"core_hours": 18.73, "card_hours": 0.07}, "ωB97M-V": {"core_hours": 39.24, "card_hours": 0.13}, "searches, and other runs": {"core_hours": 706.38, "card_hours": 0.22}}}